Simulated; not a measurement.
{"subject": "A step of wet etching: the Si–H bond of SiH₂(SiH₃)–H, attacked in water by H₂O₂ with HF, as an oxidant, with 3 further water molecules", "context": "The cluster is a free molecule that stands for one site of silicon, with no lattice to hold it. The etchant is met in mixtures of HF and H₂O₂. Clusters and etchants are crossed systematically, so this needn't be a workable etch, and one step's rate isn't a film's etch rate.", "cluster_smiles": "[SiH3][SiH2:1][H:2]", "etchant_smiles": "[OH:3][OH:4].F", "numbered_atoms": "1 is the centre, 2 leaves it, and 3 or an atom like it attacks, and parts from 4. Protons on N, O, S and halogens are free to move, so the names are of the starting forms.", "total_charge": 0, "method": {"search": "A learned potential (OrbMol-v2), with a correction for the solvent that we fitted to DFT, searched at random for the complexes, intermediates and saddles, with protons passing directly or by way of the other molecules. It kept only paths on which the named etchant breaks the named bond, though a water may bind the centre too, and which leave the cluster's other bonds whole. So an attack by another of the molecules, on another bond or on a capping group may be faster. Most of that search ran on a quicker network that we taught to copy the potential, which then refined the lowest. All structures are closed shells, so no path by way of radicals, or of the solid's own electrons and holes, was searched.", "structures_and_vibrations": "B3LYP-D4 in PySCF, in a C-PCM continuum of water with SMD's radii (but at least 2 Å for metals), then converged the lowest candidates, followed each saddle downhill to both its ends by relaxations in short steps, and gave the vibrations, by differences of its forces. Its basis is def2-SVP on H to F, and def2-TZVP on heavier atoms without the main groups' f functions, with diffuse functions on N, chalcogens and halogens. Every structure, vibration and energy here is from DFT or beyond. ", "energies": "Final energies are single points by PySCF, in the def2-TZVPD basis with density fitting, in SMD's continuum of water at 25 °C, with SMD18's radii for Br and I and at least 2 Å for each metal. Elements past Kr have def2's scalar-relativistic core potentials, and there is no other relativity, no spin–orbit coupling and no counterpoise correction. The second continuum is C-PCM, with 1.2 times the van der Waals radii (1.32 Å for H, and at least 2.4 Å for metals) and no surface tensions. The values in a vacuum are on the same structures. There most ions with two or more negative charges don't bind their last electrons, which only the basis holds in. CCSD(T) is a composite estimate of its basis limit in a vacuum, with ωB97M-V's solvation energy added: Hartree–Fock in quadruple zeta, MP2's correlation extrapolated from triple and quadruple zeta (both by PySCF), and Psi4's DLPNO-CCSD(T) less its local MP2 in triple zeta, with its normal cut-offs, but for a tight one on pairs and looser ones on triples. The bases are jun-cc-pV(n+d)Z for H, B to F and Al to Cl, cc-pwCVnZ for the d block, and aug-cc-pwCVnZ less its highest diffuse shell for the heavier p block, with core potentials from Cu on. The d block's outer cores and the heavier p block's d shells are correlated, and other cores are frozen. On 14 small reactions of ours, the local approximation was 0.014 eV (0.6% of their mean size) from canonical CCSD(T) on average, and at most 0.04 eV (3%), and bound every complex a little too weakly.", "charges_and_bond_orders": "Charges, Wiberg's bond orders (both in intrinsic atomic orbitals) and frontier levels are ωB97M-V's in SMD. Atoms are numbered by their lines in that point's own structure, and angles are in degrees.", "free_energies": "A free energy adds to each method's energy the zero-point and thermal terms of a rigid rotor and harmonic oscillator, with Grimme's free-rotor entropy for soft modes, at 1 mol/L. Each state is the lowest arrangement that was found for it, with no symmetry number or entropy of conformers, so values are for one bond. Changes of conformer and of hydrogen bonds, the moves of protons away from an intermediate's centre or within the reactants' and products' complexes, and a metal's uptake of water are all taken to be fast.", "barriers_and_rates": "The barrier is the largest rise in free energy along the path, from the separate reactants, their complex, or any intermediate that is reached before that rise's top. B3LYP-D4, with estimated thermal terms, judges which minima off the path are so reached. But where such a minimum seemed deep enough to raise the barrier, and its way in lay within about 30 kJ/mol of that top, ωB97M-V at 25 °C settles it for all methods. Every method's barrier is along the path that is lowest by ωB97M-V, which needn't be its own lowest. Rates are Eyring's, with no tunnelling or recrossing. The continuum is that of pure water at 25 °C at every temperature, which is a rough stand-in for a hot or concentrated bath, and its own entropy is counted in the energy. Bringing molecules together costs a gas's entropy here, so a barrier from the separate reactants probably grows too fast with temperature, by roughly 15 kJ/mol in 100 K, and these rates give no reliable activation energy."}, "known_errors": "These calculations missed their check against measurements, in every method. On 31 measured rates of molecules in water, ωB97M-V's barriers are 13 kJ/mol (17%) off on average, which is over a hundredfold in rate. It orders 49 of 53 clearly different pairs of molecules' rates rightly, but its differences are about as far off as the measured ones are large. Against 19 etch rates of Si, Ge and their compounds, each taken as one site's barrier, it's 27 kJ/mol (30%) off, and orders only 16 of 21 clear pairs rightly, so it doesn't predict selectivities. Its 22 activation energies are 30 kJ/mol (51%) too low on average. No molecule tested an oxidation, fluoride's attack on Si, or any bond of Si or Ge but Si–O, and nothing tested HfO₂, ZrO₂, a low-k film or any III–V compound but AlN. For Si–Si and Si–H bonds, ωB97M-V's barriers are 4 kJ/mol (5%) off on average against five etch rates of silicon, in baths with no oxidant. In our oxidations by peroxides, ωB97M-V is on average 14 kJ/mol (about 12% of the barrier) above CCSD(T) at 100 highest saddles whose O–O is over 1.7 Å, by up to 49, but on average level with it at 292 shorter ones. So a barrier with a long O–O is probably too high, and its choice between two mechanisms with unlike O–O lengths is unreliable. The products' complex is the lowest oxidised form that was found, which may lie further steps beyond the last saddle. In our own tests, three new searches in place of the one, with an earlier and less thorough way of following them up, moved 102 barriers by 4 kJ/mol (6%) on average, 13 of them by over 10, and by at most 26. Converging and vibrating the structures again in a triple-zeta basis on every atom moved 21 smaller cases' barriers by 1.2 kJ/mol (1.4%) on average, and by at most 4. The forces leave out the grid's response. Adding it, on a finer grid, moved 34 structures' free energies by 0.3 kJ/mol on average (0.4% of a typical barrier), and by at most 3.", "separate_reactants": {"about": "The zero of every level is the cluster alone at 1 mol/L, and the etchant together with its waters at 1 mol/L, each in the continuum. That leaves out the coming together of HF and H₂O₂ from a dilute bath, whose free energy is +10 kJ/mol by ωB97M-V at 1 mol/L, from three waters round each.", "cluster": {"centre": "Si2", "centre's_charge": 0.39, "centre's_neighbours": [{"atoms": "Si2–H6", "group": "H, which leaves", "length_ang": 1.487, "bond_order": 0.96, "charge": -0.13}, {"atoms": "Si2–Si1", "group": "SiH₃", "length_ang": 2.348, "bond_order": 1.01, "charge": 0.39, "angle_from_the_leaving_atom": 110}, {"atoms": "Si2–H7", "group": "H", "length_ang": 1.487, "bond_order": 0.96, "charge": -0.13, "angle_from_the_leaving_atom": 109}, {"atoms": "Si2–H8", "group": "H", "length_ang": 1.487, "bond_order": 0.96, "charge": -0.13, "angle_from_the_leaving_atom": 109}], "highest_filled_eV": -10.248, "lowest_empty_eV": 1.155}, "etchant_with_its_waters": {"molecules": "H₂O₂ + HF + 3 H₂O", "highest_filled_eV": -10.851}}, "mechanism": "oxidation in several steps", "lowest_path_found": [{"point": "the reactants' complex", "molecules": "Si₂H₆ + H₂O₂ + HF + 3 H₂O", "free_energy_at_25_C_kJ_per_mol": {"ωB97M-V": 28.0, "PBE0-D3(BJ)": 27.6, "r²SCAN-D4": 27.2, "LC-ωPBE-D3(BJ)": 28.0, "CCSD(T)": 30.2, "ωB97M-V in C-PCM": 34.1}, "energy_without_thermal_terms_by_ωB97M-V_kJ_per_mol": -16.4, "centre": "Si2", "centre's_charge": 0.38, "centre's_neighbours": [{"atoms": "Si2–H3", "group": "H, which leaves", "length_ang": 1.488, "bond_order": 0.96, "charge": -0.13}, {"atoms": "Si2–Si1", "group": "SiH₃", "length_ang": 2.347, "bond_order": 1.01, "charge": 0.39, "angle_from_the_leaving_atom": 109}, {"atoms": "Si2–H13", "group": "H", "length_ang": 1.486, "bond_order": 0.97, "charge": -0.13, "angle_from_the_leaving_atom": 108}, {"atoms": "Si2–H14", "group": "H", "length_ang": 1.485, "bond_order": 0.96, "charge": -0.13, "angle_from_the_leaving_atom": 108}]}, {"point": "saddle 1", "what": "Between the two ends of its descents, Si2–F6 forms, H17 moves from F6 to O9 and H18 moves from O9 to O7.", "unstable_mode_per_cm": "151i", "that_mode_mostly_changes": ["Si2–F6", "O9–H18", "F6–H17"], "free_energy_at_25_C_kJ_per_mol": {"ωB97M-V": 90.7, "PBE0-D3(BJ)": 86.3, "r²SCAN-D4": 87.6, "LC-ωPBE-D3(BJ)": 87.8, "CCSD(T)": 104.9, "ωB97M-V in C-PCM": 104.5}, "energy_without_thermal_terms_by_ωB97M-V_kJ_per_mol": 49.3, "centre": "Si2", "centre's_charge": 0.55, "centre's_neighbours": [{"atoms": "Si2–H3", "group": "H, which leaves", "length_ang": 1.482, "bond_order": 0.93, "charge": -0.16}, {"atoms": "Si2–Si1", "group": "SiH₃", "length_ang": 2.392, "bond_order": 0.93, "charge": 0.28, "angle_from_the_leaving_atom": 100}, {"atoms": "Si2–F6", "group": "F", "length_ang": 2.221, "bond_order": 0.15, "charge": -0.72, "hydrogen_bonds_accepted": 1, "angle_from_the_leaving_atom": 80}, {"atoms": "Si2–H13", "group": "H", "length_ang": 1.487, "bond_order": 0.91, "charge": -0.18, "angle_from_the_leaving_atom": 117}, {"atoms": "Si2–H14", "group": "H", "length_ang": 1.482, "bond_order": 0.94, "charge": -0.15, "angle_from_the_leaving_atom": 118}], "other_changing_bonds": [{"atoms": "F6–H17", "length_ang": 1.425, "bond_order": 0.21}, {"atoms": "O7–H18", "length_ang": 1.099, "bond_order": 0.54}, {"atoms": "O9–H17", "length_ang": 1.037, "bond_order": 0.64}, {"atoms": "O9–H18", "length_ang": 1.355, "bond_order": 0.3}]}, {"point": "intermediate 1", "what": "an adduct", "molecules": "Si₂H₆F⁻ + H₂O₂ + H₃O⁺ + 2 H₂O", "free_energy_at_25_C_kJ_per_mol": {"ωB97M-V": 82.6, "PBE0-D3(BJ)": 78.8, "r²SCAN-D4": 78.1, "LC-ωPBE-D3(BJ)": 81.6, "CCSD(T)": 97.6, "ωB97M-V in C-PCM": 98.2}, "energy_without_thermal_terms_by_ωB97M-V_kJ_per_mol": 36.8, "centre": "Si2", "centre's_charge": 0.58, "centre's_neighbours": [{"atoms": "Si2–H3", "group": "H, which leaves", "length_ang": 1.584, "bond_order": 0.72, "charge": -0.29}, {"atoms": "Si2–Si1", "group": "SiH₃", "length_ang": 2.347, "bond_order": 0.98, "charge": 0.33, "angle_from_the_leaving_atom": 89}, {"atoms": "Si2–F6", "group": "F", "length_ang": 1.89, "bond_order": 0.28, "charge": -0.67, "hydrogen_bonds_accepted": 1, "angle_from_the_leaving_atom": 180}, {"atoms": "Si2–H13", "group": "H", "length_ang": 1.49, "bond_order": 0.92, "charge": -0.18, "angle_from_the_leaving_atom": 93}, {"atoms": "Si2–H14", "group": "H", "length_ang": 1.49, "bond_order": 0.92, "charge": -0.17, "angle_from_the_leaving_atom": 92}], "imaginary_modes_counted_as_real_per_cm": ["17i"]}, {"point": "saddle 2", "what": "Between the two ends of its descents, H3–O5 forms, Si2–H3 breaks, O4–O5 breaks and H19 moves from O7 to O4.", "unstable_mode_per_cm": "577i", "that_mode_mostly_changes": ["H3–O5", "O4–O5", "Si2–H3"], "free_energy_at_25_C_kJ_per_mol": {"ωB97M-V": 140.6, "PBE0-D3(BJ)": 129.9, "r²SCAN-D4": 105.3, "LC-ωPBE-D3(BJ)": 153.6, "CCSD(T)": 148.1, "ωB97M-V in C-PCM": 154.0}, "energy_without_thermal_terms_by_ωB97M-V_kJ_per_mol": 106.9, "centre": "Si2", "centre's_charge": 0.65, "centre's_neighbours": [{"atoms": "Si2–H3", "group": "H, which leaves", "length_ang": 1.632, "bond_order": 0.65, "charge": -0.27}, {"atoms": "Si2–Si1", "group": "SiH₃", "length_ang": 2.351, "bond_order": 0.96, "charge": 0.31, "angle_from_the_leaving_atom": 84}, {"atoms": "Si2–F6", "group": "F", "length_ang": 1.774, "bond_order": 0.36, "charge": -0.71, "hydrogen_bonds_accepted": 0, "angle_from_the_leaving_atom": 179}, {"atoms": "Si2–H13", "group": "H", "length_ang": 1.495, "bond_order": 0.9, "charge": -0.19, "angle_from_the_leaving_atom": 89}, {"atoms": "Si2–H14", "group": "H", "length_ang": 1.496, "bond_order": 0.9, "charge": -0.19, "angle_from_the_leaving_atom": 89}], "other_changing_bonds": [{"atoms": "H3–O5", "length_ang": 1.893, "bond_order": 0.09}, {"atoms": "O4–O5", "length_ang": 1.566, "bond_order": 0.87}, {"atoms": "O4–H19", "length_ang": 1.087, "bond_order": 0.55}, {"atoms": "O7–H19", "length_ang": 1.386, "bond_order": 0.28}]}, {"point": "the products' complex", "molecules": "Si₂H₆O + HF + 4 H₂O", "free_energy_at_25_C_kJ_per_mol": {"ωB97M-V": -393.9, "PBE0-D3(BJ)": -394.1, "r²SCAN-D4": -394.7, "LC-ωPBE-D3(BJ)": -396.3, "CCSD(T)": -402.2, "ωB97M-V in C-PCM": -393.2}, "energy_without_thermal_terms_by_ωB97M-V_kJ_per_mol": -444.3, "centre": "Si2", "centre's_charge": 0.86, "centre's_neighbours": [{"atoms": "Si2–H3", "group": "H(O), which leaves", "length_ang": 2.299, "bond_order": 0, "charge": 0.39}, {"atoms": "Si2–Si1", "group": "SiH₃", "length_ang": 2.354, "bond_order": 0.96, "charge": 0.34}, {"atoms": "Si2–O4", "group": "OH", "length_ang": 1.668, "bond_order": 0.74, "charge": -0.9, "hydrogen_bonds_accepted": 1}, {"atoms": "Si2–H13", "group": "H", "length_ang": 1.489, "bond_order": 0.91, "charge": -0.17}, {"atoms": "Si2–H14", "group": "H", "length_ang": 1.483, "bond_order": 0.93, "charge": -0.15}]}], "barrier": {"at_25_C_kJ_per_mol": {"ωB97M-V": 140.6, "PBE0-D3(BJ)": 129.9, "r²SCAN-D4": 105.3, "LC-ωPBE-D3(BJ)": 153.6, "CCSD(T)": 148.1, "ωB97M-V in C-PCM": 154.0}, "range_over_the_methods_kJ_per_mol": 48.7, "that_range_as_percent_of_ωB97M-V's_barrier": 35, "by_ωB97M-V_it_runs": "from the separate reactants to saddle 2", "its_parts_by_ωB97M-V_kJ_per_mol": {"energy_in_a_vacuum": 190.5, "the_continuum": -83.6, "zero_point_energy": -7.2, "thermal_enthalpy": 4.2, "minus_T_times_entropy": 36.7}, "the_same_rise_by_the_structures'_B3LYP-D4_kJ_per_mol": 148.4}, "rates": [{"celsius": 25, "barrier_by_ωB97M-V_kJ_per_mol": 140.6, "log10_of_the_rate_per_second_with_1_mol_per_L_of_etchant_with_its_parts_together": {"ωB97M-V": -11.8, "PBE0-D3(BJ)": -10.0, "r²SCAN-D4": -5.7, "LC-ωPBE-D3(BJ)": -14.1, "CCSD(T)": -13.2, "ωB97M-V in C-PCM": -14.2}}, {"celsius": 80, "barrier_by_ωB97M-V_kJ_per_mol": 148.3, "log10_of_the_rate_per_second_with_1_mol_per_L_of_etchant_with_its_parts_together": {"ωB97M-V": -9.1, "PBE0-D3(BJ)": -7.5, "r²SCAN-D4": -3.8, "LC-ωPBE-D3(BJ)": -11.0, "CCSD(T)": -10.2, "ωB97M-V in C-PCM": -11.0}}], "another_path": {"mechanism": "oxidation in one step", "points": ["the reactants' complex", {"point": "saddle 3", "what": "Between the two ends of its descents, Si2–O5 forms, H3–O5 forms, Si2–H3 breaks, O4–O5 breaks, H16 moves from O8 to F6, H17 moves from F6 to O9, H21 moves from O5 to O8 and H22 moves from O9 to O4.", "unstable_mode_per_cm": "547i", "that_mode_mostly_changes": ["H3–O5", "O4–O5"], "free_energy_at_25_C_kJ_per_mol": {"ωB97M-V": 141.9, "PBE0-D3(BJ)": 127.3, "r²SCAN-D4": 100.0, "LC-ωPBE-D3(BJ)": 160.3, "CCSD(T)": 143.9, "ωB97M-V in C-PCM": 146.9}, "energy_without_thermal_terms_by_ωB97M-V_kJ_per_mol": 99.2, "centre": "Si2", "centre's_charge": 0.64, "centre's_neighbours": [{"atoms": "Si2–H3", "group": "H, which leaves", "length_ang": 1.547, "bond_order": 0.71, "charge": -0.14}, {"atoms": "Si2–Si1", "group": "SiH₃", "length_ang": 2.414, "bond_order": 0.88, "charge": 0.28, "angle_from_the_leaving_atom": 92}, {"atoms": "Si2–O5", "group": "O(O)", "length_ang": 1.868, "bond_order": 0.4, "charge": -0.52, "hydrogen_bonds_accepted": 1, "angle_from_the_leaving_atom": 64}, {"atoms": "Si2–H13", "group": "H", "length_ang": 1.493, "bond_order": 0.91, "charge": -0.19, "angle_from_the_leaving_atom": 122}, {"atoms": "Si2–H14", "group": "H", "length_ang": 1.492, "bond_order": 0.91, "charge": -0.18, "angle_from_the_leaving_atom": 122}], "other_changing_bonds": [{"atoms": "H3–O5", "length_ang": 1.822, "bond_order": 0.15}, {"atoms": "O4–O5", "length_ang": 1.64, "bond_order": 0.76}, {"atoms": "O4–H22", "length_ang": 1.035, "bond_order": 0.63}, {"atoms": "F6–H16", "length_ang": 1.046, "bond_order": 0.51}, {"atoms": "O8–H16", "length_ang": 1.348, "bond_order": 0.31}, {"atoms": "O9–H22", "length_ang": 1.517, "bond_order": 0.2}]}, "the products' complex"], "barrier_at_25_C_kJ_per_mol": {"ωB97M-V": 141.9, "PBE0-D3(BJ)": 127.3, "r²SCAN-D4": 100.0, "LC-ωPBE-D3(BJ)": 160.3, "CCSD(T)": 143.9, "ωB97M-V in C-PCM": 146.9}}, "net_reaction": {"about": "That bond's reaction with the neutral reagent, between separate molecules in the continuum with no explicit water, each at 1 mol/L but for water, which is pure. The path's own products may differ from these, as by taking up water. Against eight measured equilibria, ωB97M-V's net reactions are 28 kJ/mol (109%) too favourable for the four in which HF replaces a borate's OH, and 6 (47%) off on average for the rest.", "smiles": "OO + [SiH3][SiH3] >> O + O[SiH2][SiH3]", "free_energy_at_25_C_kJ_per_mol": {"ωB97M-V": -406.1, "PBE0-D3(BJ)": -399.2, "r²SCAN-D4": -401.0, "LC-ωPBE-D3(BJ)": -406.6, "CCSD(T)": -417.8, "ωB97M-V in C-PCM": -403.6}, "energy_without_thermal_terms_by_ωB97M-V_kJ_per_mol": -423.4}, "other_saddles_or_held_points": {"about": "These are the structures' own B3LYP-D4 energies, with no thermal terms, above the reactants' complex. None is on the paths above.", "list": [{"between": ["an intermediate with the bond broken and a new group on the centre", "an adduct"], "is_a_saddle": false, "energy_kJ_per_mol": 132.3, "changing_bonds_ang": ["Si–H 2.11"]}]}, "starts_in_the_search": 7652, "series": ["Si–H, with H or SiH₃ on the centre, in which what changes is the number of SiH₃ groups on the centre", "Si(SiH₃)–H, with H or OH on the centre, in which what changes is the number of OH groups on the centre", "Si(SiH₃)–H, with H or F on the centre, in which what changes is the number of F groups on the centre", "SiH₂(SiH₃)–H with each etchant"], "structures_ang": {"the separate cluster": ["Si 0.959 0.636 -0.232", "Si -0.959 -0.636 0.233", "H 0.786 1.385 -1.506", "H 1.211 1.614 0.860", "H 2.148 -0.247 -0.360", "H -1.225 -1.594 -0.873", "H -0.777 -1.407 1.492", "H -2.143 0.249 0.387"], "the reactants' complex": ["Si -1.622 -1.812 -1.869", "Si 0.296 -2.518 -0.715", "H 0.106 -3.919 -0.252", "O -0.380 3.003 -0.152", "O -0.912 1.787 -0.714", "F 1.423 0.726 -1.555", "O 2.511 0.650 0.587", "O -1.669 0.401 1.617", "O 0.611 1.775 2.100", "H -2.793 -1.801 -0.952", "H -1.445 -0.447 -2.425", "H -1.914 -2.744 -2.991", "H 1.494 -2.476 -1.593", "H 0.539 -1.665 0.476", "H -0.003 2.696 0.713", "H 1.907 0.668 -0.644", "H -0.115 1.369 -1.124", "H 2.654 -0.269 0.867", "H 1.857 1.032 1.235", "H -1.589 -0.562 1.545", "H -1.516 0.743 0.708", "H 0.748 2.170 2.975", "H -0.189 1.195 2.165"], "saddle 1": ["Si -0.371 -1.631 2.624", "Si -0.566 -1.802 0.247", "H -1.853 -1.096 0.046", "O 2.652 0.641 0.608", "O 2.586 1.585 -0.469", "F -0.707 -1.895 -1.968", "O 0.030 2.019 -1.199", "O -1.388 1.897 0.984", "O -0.776 0.400 -2.856", "H -0.350 -0.205 3.086", "H 0.876 -2.244 3.178", "H -1.499 -2.271 3.370", "H 0.668 -1.072 -0.148", "H -0.551 -3.272 0.057", "H 1.929 0.013 0.395", "H 3.169 1.201 -1.152", "H -0.733 -0.576 -2.508", "H -0.312 1.277 -1.933", "H 0.978 1.832 -0.959", "H -0.888 1.516 1.725", "H -2.151 1.305 0.873", "H -0.222 0.437 -3.651", "H -0.521 1.941 -0.350"], "intermediate 1": ["Si -1.348 -1.602 0.912", "Si 0.333 -1.710 -0.722", "H -0.772 -1.478 -1.834", "O 2.712 -0.076 1.950", "O 1.593 0.612 2.530", "F 1.660 -1.992 0.594", "O 0.201 2.329 -1.352", "O -0.234 2.086 1.098", "O -1.489 0.864 -2.510", "H -2.379 -2.649 0.648", "H -2.065 -0.294 0.818", "H -0.928 -1.755 2.335", "H 1.094 -0.491 -1.117", "H 0.723 -3.028 -1.299", "H 2.281 -0.799 1.403", "H 1.336 0.057 3.289", "H -1.238 -0.074 -2.305", "H -0.488 1.725 -1.863", "H 1.090 1.983 -1.552", "H 0.418 1.506 1.561", "H -1.093 1.643 1.206", "H -1.449 0.936 -3.477", "H 0.040 2.207 -0.313"], "saddle 2": ["Si -0.144 1.823 -2.744", "Si -1.044 2.595 -0.713", "H -0.807 1.054 -0.229", "O -0.394 -2.270 0.600", "O -0.599 -0.738 0.342", "F -1.280 4.264 -1.264", "O 2.075 -2.268 0.595", "O 2.107 0.402 0.322", "O -1.308 -2.552 2.953", "H -0.937 0.655 -3.229", "H -0.057 2.784 -3.885", "H 1.242 1.313 -2.516", "H -2.504 2.438 -0.431", "H -0.149 3.050 0.395", "H -0.767 -2.376 1.564", "H -1.054 -0.792 -0.522", "H -2.279 -2.583 2.955", "H 2.254 -1.290 0.503", "H 0.691 -2.326 0.638", "H 2.441 0.747 -0.520", "H 1.135 0.401 0.220", "H -1.079 -1.796 3.519", "H 2.457 -2.533 1.447"], "the products' complex": ["Si 2.471 0.299 -0.754", "Si 2.063 -1.795 0.240", "H 0.484 -1.127 1.772", "O 0.615 -1.811 1.069", "O -1.007 2.601 -0.337", "F 0.094 0.142 2.802", "O -1.438 0.604 -2.160", "O -1.779 0.882 1.563", "O -1.792 -1.249 -0.134", "H 1.539 0.543 -1.886", "H 2.299 1.387 0.244", "H 3.865 0.347 -1.274", "H 3.182 -2.144 1.157", "H 1.942 -2.860 -0.785", "H -0.948 -1.607 0.231", "H -0.619 0.398 -2.636", "H -1.624 3.330 -0.504", "H -1.967 0.103 0.980", "H -1.151 1.961 -1.081", "H -0.762 0.519 2.253", "H -1.504 1.602 0.925", "H -1.549 -0.133 -1.515", "H -2.414 -1.993 -0.168"], "saddle 3": ["Si -1.317 3.536 2.054", "Si -0.932 1.300 1.228", "H -1.106 1.747 -0.242", "O -0.424 -1.574 0.384", "O -0.757 -0.033 -0.068", "F 0.866 -1.528 -3.399", "O 2.207 -1.440 0.544", "O 1.416 0.051 -1.688", "O -0.879 -2.844 -1.782", "H -0.326 4.531 1.535", "H -1.248 3.642 3.547", "H -2.659 4.080 1.674", "H 0.418 1.077 1.825", "H -2.010 0.596 1.981", "H 0.583 -1.561 0.483", "H 1.129 -0.829 -2.668", "H -0.307 -2.429 -2.467", "H 2.536 -0.980 1.334", "H 2.678 -2.288 0.522", "H 1.980 -0.419 -1.035", "H 0.570 0.171 -1.179", "H -0.628 -2.087 -0.491", "H -1.790 -2.717 -2.093"]}, "run_times": ["search by a learned potential (OrbMol-v2) plus a model of solvation, 5 runs (15 to 23 atoms): 148 to 1,058 s each on 16 vCPUs (AMD EPYC, Intel Xeon).", "convergence of saddles, with the descents to their ends, by B3LYP-D4 in C-PCM water, in PySCF, 6 runs (23 atoms): 295 to 2,323 s each on 8 vCPUs (AMD EPYC, Intel Xeon).", "relaxation of the lowest candidates by B3LYP-D4 in C-PCM water, in PySCF, 5 runs (23 atoms): 298 to 495 s each on 8 vCPUs (AMD EPYC, Intel Xeon).", "vibrations by B3LYP-D4 in C-PCM water, in PySCF, 7 runs (23 atoms): 423 to 603 s each on 16 vCPUs (AMD EPYC, Intel Xeon).", "def2-TZVPD single points in PySCF, in four functionals in SMD water, and in ωB97M-V also in C-PCM and a vacuum, 12 runs (3 to 23 atoms): 18 to 616 s each on 4 vCPUs (AMD EPYC).", "relaxed scan of a bond by B3LYP-D4 in C-PCM water, in PySCF, 2 runs (23 atoms): 203 to 368 s each on 8 vCPUs (Intel Xeon).", "search by a learned potential (OrbMol-v2) plus a model of solvation, 4 runs (3 to 9 atoms): 10 to 60 s each on 4 vCPUs (AMD EPYC).", "relaxation of the lowest candidates by B3LYP-D4 in C-PCM water, in PySCF, 6 runs (3 to 15 atoms): 16 to 161 s each on 4 vCPUs (AMD EPYC).", "vibrations by B3LYP-D4 in C-PCM water, in PySCF, 6 runs (3 to 15 atoms): 7 to 336 s each on 4 vCPUs (AMD EPYC)."]}